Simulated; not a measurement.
{"reaction": "ZnCl(OtBu) → ZnCl(OH) + Me2C=CH2", "what": "Loss of an alkene from OtBu in (tert-butoxo)chlorozinc, in the gas", "ligands": {"OtBu": "tert-butoxo", "OH": "hydroxo"}, "about": "Each species is calculated as one uncharged molecule in vacuum, in its lowest form found, whatever its form in a real solid, liquid or vapour. Molecules are chosen to fill series, and some have never been made.", "series": ["Loss of an alkene from X in ZnClX, in the gas", "Loss of an alkene from OtBu in Zn(OtBu)Z, in the gas"], "method": {"program": "The DFT code, in Gaussian basis sets, with all electrons and scalar relativity (X2C).", "structures": "Shapes, conformers and spins were searched with the learned potential OrbMol-v2. The lowest few of each spin were then relaxed in PBE0-D3(BJ), which also gave the harmonic vibrations. That used x2c-TZVPPall on C and H, and the energies' basis on other atoms.", "energies": "Single points on those structures, each with a search for lower electronic states, in x2c-TZVPPall (quadruple zeta from K on) with added diffuse functions, and with no counterpoise correction. Open shells are unrestricted, and so is a singlet where that lowers it. Each species has the spin that is lowest in ωB97M-V, which is the main method. ωB97M(2) is a double hybrid.", "CCSD(T)": "On restricted Hartree–Fock orbitals, in x2c-TZVPPall, plus MP2's change on going to x2c-QZVPPall with added diffuse functions. Hf to Hg instead have cc-pwCVTZ-PP and cc-pwCVQZ-PP, with core potentials. The valence is correlated, with any shells just under it, and the rest is frozen. It isn't extrapolated to a complete basis.", "thermal_terms": "An ideal gas at 1 bar, of rigid rotors with PBE0-D3(BJ)'s unscaled harmonic vibrations. The entropy of modes under about 100 cm⁻¹ is damped by Grimme's formula. Only one conformer counts, so entropies and free energies of floppy molecules are rough. All the methods share these terms, and the spin–orbit shift.", "charges_and_bond_orders": "Intrinsic charges and spin populations come from the DFT code's own form of intrinsic atomic orbitals, and bond orders are Wiberg–Mayer indices in similar orbitals.", "spin_orbit_coupling": "Only degenerate radicals' first-order lowering is counted, from their PBE0 orbitals, or for a free atom from the DFT code's built-in PBE atom."}, "check_against_measurements": "This kind of step is unchecked, as the check had no such case. On 16 measured enthalpies of reductive elimination (of H2, CH4, SiH4 or a halogen, mostly from groups 13 and 14), ωB97M-V is off by a mean of 11 kJ/mol (3.7%), and passes the marks that were set beforehand.", "check_of_the_search": "Of 139 random reactions that were searched again, with 2.5 times the effort and other random starts, 0 of 263 species and 2 of 32 saddles came out over 4 kJ/mol lower. The largest fall in a barrier was 41 kJ/mol (13%). The reaction enthalpies moved by a mean of 0.1 kJ/mol (0.04%). That leaves out 1 whose repeat hadn't ended.", "products_less_reactants": {"enthalpy_at_298_K_kJ_per_mol": {"ωB97M-V": 58.5, "PBE0-D3(BJ)": 63.9, "r²SCAN-D4": 63.6, "ωB97M(2)": 63.9, "CCSD(T)": 66.0}, "agreement": "The 5 values agree on its sign. They span 7 kJ/mol, or 13% of ωB97M-V's.", "its_parts_kJ_per_mol": {"ωB97M-V electronic energy": 67.6, "spin–orbit shift": 0.0, "PBE0-D3(BJ) zero-point energy": -12.0, "heating to 298 K": 2.9}, "PBE0-D3(BJ)_entropy_at_298_K_J_per_mol_K": 173, "ωB97M-V_Gibbs_energy_at_1_bar_kJ_per_mol": {"298 K": 7, "500 K": -30, "700 K": -66}, "D3(BJ)_dispersion's_part_of_PBE0's_value_kJ_per_mol": 11.7}, "barrier": {"path": "One step, in the reactant's spin, in which a hydrogen moves from the alkyl group's second carbon to the ligand's donor atom, whose bond to that group breaks. No other mechanism was searched, and one may be faster.", "search": "It's the lowest found in 24 tries with the learned potential OrbMol-v2, refined in PBE0-D3(BJ). Only the potential's own saddle, which lies close by, was followed downhill to both sides.", "check_against_measurements": "This kind of step is unchecked, as the check had no such case. A check on 9 measured activation energies (of β-hydride elimination from alkyls of B, Al and Ga, and of the decay of SiH4, Si2H6 and GeH4) missed its marks, as only 5 gave a saddle in PBE0. With ωB97M-V added for such saddles, 9 of the same cases give one, and ωB97M-V is off by a mean of 10 kJ/mol (6.3%), and most on Si2H6, whose saddle lies under its products. Its changes between like molecules are 83% off, and too few are clear for a verdict.", "from_the_separate_reactants_to_the_saddle_without_tunnelling": {"enthalpy_at_298_K_kJ_per_mol": {"ωB97M-V": 244.0, "PBE0-D3(BJ)": 235.3, "r²SCAN-D4": 218.1, "ωB97M(2)": 242.6, "CCSD(T)": 249.9}, "agreement": "The 5 values agree on its sign. They span 32 kJ/mol, or 13% of ωB97M-V's.", "its_parts_kJ_per_mol": {"ωB97M-V electronic energy": 262.6, "spin–orbit shift": 0.0, "PBE0-D3(BJ) zero-point energy": -19.5, "heating to 298 K": 1.0}, "PBE0-D3(BJ)_entropy_at_298_K_J_per_mol_K": 10, "ωB97M-V_Gibbs_energy_at_1_bar_kJ_per_mol": {"298 K": 241, "500 K": 239, "700 K": 237}, "D3(BJ)_dispersion's_part_of_PBE0's_value_kJ_per_mol": 1.6}, "saddle_in_PBE0-D3(BJ)": {"imaginary_wavenumber_cm⁻¹": 1628, "breaking": [{"bond": "C–H", "length_Å": 1.306, "order": 0.47}, {"bond": "O–C", "length_Å": 2.022, "order": 0.36}], "forming": [{"bond": "O–H", "length_Å": 1.317, "order": 0.33}], "moving_hydrogen's_intrinsic_charge_e": 0.33, "centre's_intrinsic_charge_e": 1.34, "atoms_Å": "Zn 0.000 0.000 0.000; Cl -1.371 1.566 0.055; C 2.730 -3.116 0.166; C 2.481 -2.456 -1.062; C 1.573 -3.075 -2.064; C 3.417 -1.404 -1.541; O 1.154 -1.309 -0.056; H 2.334 -4.118 0.288; H 3.669 -2.908 0.667; H 1.835 -2.251 0.563; H 2.168 -3.770 -2.668; H 0.782 -3.642 -1.578; H 1.135 -2.336 -2.732; H 2.934 -0.705 -2.221; H 3.855 -0.860 -0.707; H 4.229 -1.902 -2.085"}}, "rates": {"method": "Transition-state theory for this one path, with no tunnelling or recrossing. It's capped where the step or its reverse would outrun the collisions of hard spheres 5 Å across. It's the forward rate alone, in the high-pressure limit, so a small molecule at a reactor's pressure can be far slower, and a surface far faster. The rates aren't checked against measurements, and an error of 10 kJ/mol changes one 8-fold at 300 °C. The methods share their entropies, whose error can be tenfold too, and isn't in the spread.", "200 °C": {"log10_of_the_rate_per_s": {"ωB97M-V": -13.4, "PBE0-D3(BJ)": -12.5, "r²SCAN-D4": -10.6, "ωB97M(2)": -13.3, "CCSD(T)": -14.1}, "spread_across_methods_in_powers_of_ten": 3.5, "in_ωB97M-V": {"set_by": "the saddle", "ΔH_kJ_per_mol": 245, "log10_of_the_prefactor_of_exp(−ΔH/RT)_per_s": 13.6}}, "300 °C": {"log10_of_the_rate_per_s": {"ωB97M-V": -8.6, "PBE0-D3(BJ)": -7.8, "r²SCAN-D4": -6.3, "ωB97M(2)": -8.5, "CCSD(T)": -9.2}, "spread_across_methods_in_powers_of_ten": 2.9, "in_ωB97M-V": {"set_by": "the saddle", "ΔH_kJ_per_mol": 245, "log10_of_the_prefactor_of_exp(−ΔH/RT)_per_s": 13.7}}, "400 °C": {"log10_of_the_rate_per_s": {"ωB97M-V": -5.3, "PBE0-D3(BJ)": -4.6, "r²SCAN-D4": -3.2, "ωB97M(2)": -5.1, "CCSD(T)": -5.7}, "spread_across_methods_in_powers_of_ten": 2.5, "in_ωB97M-V": {"set_by": "the saddle", "ΔH_kJ_per_mol": 245, "log10_of_the_prefactor_of_exp(−ΔH/RT)_per_s": 13.7}}}, "species": [{"species": "ZnCl(OtBu)", "name": "(tert-butoxo)chlorozinc", "formula": "C4H9ClOZn", "spin": "singlet", "starts_relaxed": {"by the learned potential": 32, "by DFT, until clearly higher": 2}, "in_PBE0-D3(BJ)": {"bonds_to_the_centre": [{"ligand": "Cl", "count": 1, "distances_Å": {"Zn–Cl": 2.068}, "bond_order": 0.52, "relaxed_force_constant_N_per_m": 266, "ligand's_intrinsic_charge_e": -0.67}, {"ligand": "OtBu", "count": 1, "distances_Å": {"Zn–O": 1.757}, "bond_order": 0.48, "relaxed_force_constant_N_per_m": 356, "ligand's_intrinsic_charge_e": -0.7}], "angles_degrees": {"Cl–Zn–O": [176]}, "centre's_charge_e": {"intrinsic": 1.37, "Bader": 1.16}, "dipole_moment_D": 2.0, "highest_filled_level_eV": -7.69, "orbital_gap_eV": 6.56, "zero_point_energy_kJ_per_mol": 332.0, "entropy_at_298_K_J_per_mol_K": 405, "strongest_harmonic_infrared_bands_[cm⁻¹,km/mol]": [[1001, 119], [1222, 129], [3025, 52], [3103, 73], [3137, 52]], "atoms_Å": "Zn 0.000 0.000 0.000; Cl -1.944 0.246 0.661; C 2.361 -2.166 0.410; C 2.319 -1.298 -0.841; C 1.596 -2.029 -1.965; C 3.731 -0.930 -1.275; O 1.664 -0.073 -0.560; H 1.347 -2.437 0.725; H 2.910 -3.094 0.238; H 2.842 -1.625 1.226; H 2.112 -2.950 -2.244; H 0.581 -2.301 -1.656; H 1.528 -1.389 -2.846; H 3.695 -0.288 -2.156; H 4.237 -0.387 -0.476; H 4.314 -1.822 -1.516"}}, {"species": "ZnCl(OH)", "name": "chloro(hydroxo)zinc", "formula": "HClOZn", "spin": "singlet", "starts_relaxed": {"by the learned potential": 24, "by DFT, until clearly higher": 3}, "in_PBE0-D3(BJ)": {"bonds_to_the_centre": [{"ligand": "Cl", "count": 1, "distances_Å": {"Zn–Cl": 2.065}, "bond_order": 0.52, "relaxed_force_constant_N_per_m": 271, "ligand's_intrinsic_charge_e": -0.67}, {"ligand": "OH", "count": 1, "distances_Å": {"Zn–O": 1.756}, "bond_order": 0.5, "relaxed_force_constant_N_per_m": 376, "ligand's_intrinsic_charge_e": -0.71}], "angles_degrees": {"Cl–Zn–O": [176]}, "centre's_charge_e": {"intrinsic": 1.38, "Bader": 1.17}, "dipole_moment_D": 1.59, "highest_filled_level_eV": -8.69, "orbital_gap_eV": 7.23, "zero_point_energy_kJ_per_mol": 36.7, "entropy_at_298_K_J_per_mol_K": 288, "strongest_harmonic_infrared_bands_[cm⁻¹,km/mol]": [[140, 20], [422, 12], [717, 112], [800, 46], [3920, 71]], "atoms_Å": "Zn 0.000 0.000 0.000; Cl -0.790 -0.528 -1.833; O 0.763 0.377 1.536; H 0.289 1.005 2.080"}}, {"species": "Me2C=CH2", "name": "isobutene", "formula": "C4H8", "smiles": "C=C(C)C", "spin": "singlet"}], "run_times": ["search over shapes, conformers and spins, with the learned potential OrbMol-v2, 3 runs (4 to 16 atoms): 13 to 79 s each on 4 vCPUs (AMD EPYC, Intel Xeon).", "PBE0-D3(BJ) relaxations and vibrations, in the DFT code (16 atoms): 250 s on 8 vCPUs (AMD EPYC).", "single points in four functionals, with PBE0's charges and bond orders, in the DFT code, 2 runs (16 atoms): 85 to 87 s each on 8 vCPUs (AMD EPYC).", "PBE0-D3(BJ) relaxations and vibrations, in the DFT code, 2 runs (4 to 12 atoms): 16 to 54 s each on 4 vCPUs (AMD EPYC).", "single points in four functionals, with PBE0's charges and bond orders, in the DFT code, 2 runs (4 to 12 atoms): 31 to 53 s each on 4 vCPUs (AMD EPYC).", "CCSD(T) in a triple-zeta basis, and MP2 in a quadruple-zeta one, in the DFT code, 2 runs (16 atoms): 286 to 389 s each on 16 vCPUs (AMD EPYC).", "CCSD(T) in a triple-zeta basis, and MP2 in a quadruple-zeta one, in the DFT code, 2 runs (4 to 12 atoms): 8 to 16 s each on 8 vCPUs (AMD EPYC).", "search for the saddle point, with the learned potential OrbMol-v2 (16 atoms): 165 s on 4 vCPUs (AMD EPYC).", "PBE0-D3(BJ) saddle search and vibrations, in the DFT code (16 atoms): 120 s on 8 vCPUs (AMD EPYC)."]}